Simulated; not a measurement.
{"formula": "TiRhPtIn", "space_group": "I-4m2", "property": "surface energy and work function", "of": {"face": "(0 0 1)", "termination": "half a plane of RhPt, with TiIn at 1.87 Å beneath it as cut"}, "method": {"name": "r²SCAN on a slab", "program": "dft", "known_error": "In our r²SCAN tests, work functions were 0.2 eV too low on average and up to 0.7 (37 faces of 16 crystals), and five elements' mean surface energies within 21% of measurement; compounds' are untested."}, "notes": ["The surface stress is rough: in our test on one face of a metal, it went from 0.8 to 1.9 N/m with the mesh and the thickness.", "The cut leaves half of one plane on each side, and a face that ends in a whole plane can have very different values.", "The slab is bare and stoichiometric. A learned potential (PET-OMat) chose its cut and starting positions, from which r²SCAN relaxed it. A reconstruction may have been missed, and no other thickness was tried.", "The values leave out spin–orbit coupling."], "values": {"surface_energy_J_per_m2": 1.89, "work_function_eV": 4.22, "tensile_surface_stress_averaged_over_directions_N_per_m": 0.9, "outer_atoms_move_out_from_slab_middle_A": {"Rh": -0.37, "Pt": -0.34}}, "structure": {"cell": {"a": 4.113, "c": 7.495}, "sites": [["Ti", "2a", 0, 0, 0], ["Rh", "2c", 0, 0.5, 0.25], ["Pt", "2d", 0, 0.5, 0.75], ["In", "2b", 0, 0, 0.5]], "relaxed_in": "r²SCAN", "starting_structure": "a calculated one from the Alexandria database", "slab": {"atoms": 32, "thickness_A": 15.0, "surface_cell": {"a": 5.82, "b": 5.82, "gamma": 90.0}}}, "ground_state": {"method": "r²SCAN", "program": "dft", "energy_above_hull_meV_per_atom": 25, "magnetic_order": "none"}, "notes_on_the_results": {"notes": ["The cut breaks 11.8 Pt–In (2.78 Å), 11.8 Rh–In (2.78 Å), 11.8 Rh–Pt (2.91 Å), 11.8 Ti–Pt (2.78 Å) and 11.8 Ti–Rh (2.78 Å) bonds per nm², for the two new faces together.", "Another cut of this face gives 2.04 J/m², as the mean of its two sides."]}, "run_times": {"this_property": ["The learned potential PET-OMat, first guess at the structure, which DFT may not use (4 atoms): 7 s on 4 vCPUs (AMD EPYC).", "The learned potential PET-OMat, screening and relaxations of candidate slabs, 3 runs (at most 112 atoms): from 25 s (1 face) to 1.7 min (13 faces) on 16 vCPUs (AMD EPYC), summing to 2.8 min.", "r²SCAN relaxation in a fixed cell, 5 runs (cell with vacuum): from 22 s (16 atoms, 81 k-points, 5 steps) to 95 s (32 atoms, 40 k-points, 9 steps) on 16 vCPUs, summing to 4.3 min.", "r²SCAN single point, 7 runs: from 16 s (8 atoms, 1,800 k-points) to 2.0 min (32 atoms, 96 k-points, cell with vacuum) on 16 vCPUs, summing to 5.8 min.", "r²SCAN single point, 3 runs (4 atoms): from 1.9 min (3,528 k-points) to 3.3 min (3,480 k-points) on 4 vCPUs (Intel Xeon), summing to 7.1 min.", "Together these used 3.9 vCPU-hours.", "These runs were for 5 cuts of its faces together."]}}